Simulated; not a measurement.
{"material": "amorphous Mg₀.₉Hf₀.₁O₀.₉₄N₀.₁ on GaN", "family": "amorphous insulators on GaN and silicon carbide", "design": {"channel": "GaN", "host": "Mg", "guest": "Hf", "share": 0.1, "nitrogen": 0.1}, "what": "one cell of amorphous Mg₀.₉Hf₀.₁O₀.₉₄N₀.₁", "formula": "Hf6Mg56N6O59", "method": "Quenched from the melt with the learned potential PET-MAD, which also gave the vibrations, and relaxed with its cell in r²SCAN (our DFT code). The gap with vibrations is from one snapshot, so its difference from the gap at rest is noisy. A gap is at Γ. It passes over one filled level for every 20 anions, and up to as many empty ones that are spread over fewer than ten atoms. The optical permittivity is from r²SCAN in VASP.", "check_against_measurements": {"summary": "Barriers for holes were compared with 18 photoemission values from three groups, mostly of simple oxides on GaN. A change of insulator within one group's values was 0.63 eV off, against 1.03 eV for predicting no change, but among the metal oxides alone it was hardly better than predicting no change. Barriers for electrons failed the same check (1.6 eV off, no better than no change), and oxynitrides, the interface's own dipole and the other properties are unchecked.", "properties": {"barrier for holes": {"bar": "missed, with an error in a change of 0.63 eV, where 0.5 was allowed and predicting no change gives 1.03", "least_change_taken_as_resolved": "0.65 eV"}}, "failed": {"barrier for electrons": "an error in a change of 1.63 eV, against a bar of 0.50 and 1.60 for predicting no change"}}, "known_limit": "Against 12 measured cases on GaN and SiC, ten of this method's conduction edges were within about 0.8 eV, as often high as low. MgO's was about 3 eV too low, and that of an oxide of Al and Ti 1.5 eV too high. So a change in the barrier for electrons between insulators was no better than predicting none.", "caveats": ["By our own rule, a cell is partly crystallised if its cations' strongest Bragg peak is over half a perfect crystal's. Glassy ones have 0.15 to 0.4 of it, and some lie between.", "The hybrid's gaps of these glasses can miss those of real films by about 2 eV either way. Silica's is 9.9 eV against a measured 8.9 (Afanas'ev and Stesmans, 2000), and MgO's barriers on GaN are 2.3 eV for holes and 0.1 for electrons, against a measured 1.2 and 2.8 (Supardan and colleagues, 2019)."], "quench_ps": 14.7, "partly_crystallised": false, "density_g_cm3": 3.825, "optical_permittivity_zz": 3.292, "gap_ev": {"r2scan": 3.029, "hse06": 3.848, "dielectric_dependent_pbe0": 5.028, "dielectric_dependent_pbe0_with_vibrations": 4.783}, "cations": {"Hf": {"anions_around": 5.667, "median_bond_angstrom": 2.094}, "Mg": {"anions_around": 4.411, "median_bond_angstrom": 2.025}}, "largest_force_left_ev_angstrom": 0.02, "structure_from_learned_potential": {"lattice_angstrom": [[11.491, 0.0, 0.0], [0.0, 11.491, 0.0], [0.0, 0.0, 11.491]], "sites_fractional": [["O", 0.4708, 0.2407, 0.4606], ["Mg", 0.4004, 0.7051, 0.8365], ["O", 0.7255, 0.3408, 0.5637], ["Mg", 0.7756, 0.8429, 0.8837], ["O", 0.8271, 0.3479, 0.8203], ["O", 0.4522, 0.0173, 0.887], ["O", 0.2484, 0.4827, 0.6268], ["Mg", 0.199, 0.4964, 0.8009], ["Mg", 0.502, 0.7677, 0.6365], ["Mg", 0.5529, 0.8798, 0.9661], ["O", 0.837, 0.1207, 0.7014], ["O", 0.33, 0.1704, 0.7229], ["O", 0.1407, 0.7625, 0.5674], ["O", 0.6642, 0.2127, 0.9296], ["Mg", 0.8823, 0.9564, 0.1448], ["O", 0.3362, 0.5518, 0.8783], ["Mg", 0.4176, 0.527, 0.6436], ["N", 0.5703, 0.0742, 0.6439], ["Mg", 0.0943, 0.2328, 0.9264], ["Mg", 0.2138, 0.8617, 0.6788], ["Hf", 0.552, 0.6514, 0.4117], ["Mg", 0.3531, 0.1645, 0.8932], ["Mg", 0.9283, 0.9775, 0.696], ["Mg", 0.848, 0.9906, 0.4052], ["Mg", 0.7323, 0.3638, 0.9676], ["Mg", 0.3869, 0.8, 0.1974], ["O", 0.6793, 0.0486, 0.4156], ["Mg", 0.6713, 0.0831, 0.0535], ["Mg", 0.3168, 0.9232, 0.966], ["Mg", 0.4606, 0.237, 0.6346], ["O", 0.635, 0.487, 0.8932], ["O", 0.0942, 0.977, 0.7477], ["O", 0.7606, 0.6265, 0.1577], ["N", 0.0706, 0.6124, 0.7556], ["Mg", 0.7256, 0.1596, 0.5672], ["O", 0.0954, 0.2964, 0.0811], ["O", 0.9074, 0.8359, 0.0079], ["Mg", 0.6845, 0.7864, 0.1577], ["O", 0.6868, 0.5436, 0.4123], ["Mg", 0.0958, 0.8717, 0.2537], ["Mg", 0.688, 0.1535, 0.273], ["O", 0.5503, 0.7404, 0.2663], ["N", 0.151, 0.5767, 0.4009], ["O", 0.5095, 0.6307, 0.7333], ["Mg", 0.2512, 0.3684, 0.0805], ["Mg", 0.8237, 0.4959, 0.5181], ["Mg", 0.0001, 0.8328, 0.4995], ["Mg", 0.6012, 0.0857, 0.8221], ["O", 0.3289, 0.9562, 0.132], ["Mg", 0.4681, 0.0256, 0.1885], ["O", 0.2492, 0.8215, 0.3162], ["O", 0.9308, 0.6654, 0.5141], ["O", 0.9432, 0.5914, 0.9615], ["Mg", 0.6596, 0.6432, 0.8035], ["O", 0.0561, 0.9844, 0.1277], ["Mg", 0.1933, 0.0911, 0.6591], ["O", 0.852, 0.8975, 0.5612], ["O", 0.4032, 0.663, 0.5189], ["Mg", 0.4675, 0.4332, 0.8666], ["Mg", 0.3326, 0.2468, 0.3471], ["O", 0.7077, 0.3144, 0.3161], ["Mg", 0.6811, 0.4069, 0.7214], ["Mg", 0.0209, 0.4491, 0.0337], ["Mg", 0.1797, 0.6262, 0.2285], ["O", 0.1688, 0.5278, 0.0812], ["O", 0.8752, 0.1538, 0.474], ["Mg", 0.2572, 0.7256, 0.4498], ["O", 0.1568, 0.8222, 0.9282], ["Hf", 0.7662, 0.464, 0.2368], ["O", 0.5845, 0.4531, 0.1344], ["O", 0.7889, 0.5631, 0.6993], ["N", 0.992, 0.4241, 0.6092], ["O", 0.0909, 0.1852, 0.576], ["O", 0.4037, 0.7725, 0.9908], ["O", 0.9114, 0.8167, 0.7764], ["Mg", 0.4957, 0.2999, 0.1024], ["O", 0.5034, 0.3876, 0.7007], ["O", 0.3734, 0.8353, 0.7341], ["O", 0.559, 0.1615, 0.1641], ["Mg", 0.1599, 0.3359, 0.5809], ["Mg", 0.8193, 0.1729, 0.8578], ["Mg", 0.9346, 0.2358, 0.6141], ["O", 0.7875, 0.8764, 0.2686], ["Hf", 0.9409, 0.4735, 0.7719], ["O", 0.288, 0.9798, 0.5687], ["O", 0.6809, 0.7994, 0.7236], ["N", 0.2066, 0.0897, 0.9592], ["O", 0.7005, 0.9858, 0.913], ["Mg", 0.2965, 0.9716, 0.3946], ["Mg", 0.5183, 0.0773, 0.4689], ["Hf", 0.0702, 0.9888, 0.9438], ["O", 0.3618, 0.3436, 0.2061], ["Mg", 0.5944, 0.3692, 0.4385], ["O", 0.3479, 0.6294, 0.1901], ["Hf", 0.085, 0.5867, 0.575], ["Mg", 0.639, 0.5831, 0.0365], ["Mg", 0.3005, 0.6287, 0.027], ["O", 0.6592, 0.7355, 0.9628], ["O", 0.0771, 0.3888, 0.8593], ["O", 0.2314, 0.1087, 0.3175], ["Mg", 0.0717, 0.1263, 0.4041], ["Mg", 0.6194, 0.8978, 0.3423], ["Mg", 0.825, 0.7354, 0.6434], ["O", 0.461, 0.9732, 0.3506], ["Mg", 0.4413, 0.4926, 0.224], ["N", 0.9061, 0.4635, 0.3425], ["O", 0.6029, 0.7999, 0.4976], ["Mg", 0.9451, 0.2249, 0.1411], ["Mg", 0.8665, 0.2889, 0.3806], ["O", 0.3874, 0.3161, 0.9666], ["Hf", 0.0188, 0.7267, 0.8774], ["Mg", 0.0776, 0.3926, 0.3411], ["O", 0.9603, 0.1257, 0.9336], ["O", 0.0062, 0.2433, 0.2989], ["Mg", 0.908, 0.6911, 0.1028], ["Mg", 0.2046, 0.0766, 0.1494], ["O", 0.8111, 0.1119, 0.1575], ["O", 0.4652, 0.4879, 0.393], ["Mg", 0.681, 0.9232, 0.6029], ["Mg", 0.2989, 0.4857, 0.4406], ["Mg", 0.9718, 0.6229, 0.3502], ["O", 0.028, 0.7146, 0.22], ["O", 0.5933, 0.9287, 0.1255], ["O", 0.2183, 0.3412, 0.4248], ["Mg", 0.4113, 0.0034, 0.7045], ["O", 0.8494, 0.3844, 0.0964], ["O", 0.0207, 0.9545, 0.3851]]}, "structure_after_r2scan": {"lattice_angstrom": [[11.326, 0.135, 0.15], [0.135, 11.586, -0.125], [0.15, -0.125, 11.454]], "sites_fractional": [["O", 0.4659, 0.243, 0.4635], ["Mg", 0.3793, 0.6995, 0.8265], ["O", 0.7327, 0.3413, 0.5621], ["Mg", 0.7735, 0.8467, 0.8876], ["O", 0.825, 0.3494, 0.821], ["O", 0.4598, 0.012, 0.8906], ["O", 0.2527, 0.4745, 0.6148], ["Mg", 0.201, 0.4846, 0.7925], ["Mg", 0.5026, 0.7704, 0.6415], ["Mg", 0.5377, 0.8639, 0.9634], ["O", 0.8351, 0.1283, 0.7053], ["O", 0.3297, 0.1679, 0.733], ["O", 0.1342, 0.7703, 0.5789], ["O", 0.6484, 0.2202, 0.9407], ["Mg", 0.8792, 0.9543, 0.1456], ["O", 0.3308, 0.5457, 0.8759], ["Mg", 0.4237, 0.5249, 0.6259], ["N", 0.5693, 0.076, 0.6446], ["Mg", 0.1037, 0.241, 0.9419], ["Mg", 0.2056, 0.873, 0.6872], ["Hf", 0.558, 0.6572, 0.4125], ["Mg", 0.3575, 0.1604, 0.9006], ["Mg", 0.9194, 0.9796, 0.6999], ["Mg", 0.8488, 0.9927, 0.4068], ["Mg", 0.7254, 0.3689, 0.9704], ["Mg", 0.3895, 0.7951, 0.2011], ["O", 0.6799, 0.0539, 0.4149], ["Mg", 0.6656, 0.0773, 0.0503], ["Mg", 0.3112, 0.9183, 0.9634], ["Mg", 0.4556, 0.2383, 0.6394], ["O", 0.6291, 0.4914, 0.8923], ["O", 0.0845, 0.9965, 0.7531], ["O", 0.7609, 0.6239, 0.1598], ["N", 0.0766, 0.6101, 0.7608], ["Mg", 0.7268, 0.1594, 0.5692], ["O", 0.1037, 0.3112, 0.0996], ["O", 0.9001, 0.8306, 0.0134], ["Mg", 0.6871, 0.7887, 0.1538], ["O", 0.6934, 0.5444, 0.4131], ["Mg", 0.0955, 0.8669, 0.254], ["Mg", 0.6813, 0.155, 0.2719], ["O", 0.5543, 0.7452, 0.2682], ["N", 0.16, 0.5925, 0.4095], ["O", 0.5039, 0.6294, 0.7282], ["Mg", 0.2627, 0.3779, 0.0825], ["Mg", 0.8315, 0.4948, 0.5196], ["Mg", 0.9954, 0.8272, 0.4969], ["Mg", 0.6059, 0.0853, 0.821], ["O", 0.3291, 0.9464, 0.1312], ["Mg", 0.4665, 0.0179, 0.1893], ["O", 0.2514, 0.8192, 0.3185], ["O", 0.9276, 0.6626, 0.5144], ["O", 0.9434, 0.5924, 0.9619], ["Mg", 0.6515, 0.645, 0.8059], ["O", 0.0555, 0.9756, 0.1262], ["Mg", 0.1908, 0.103, 0.6607], ["O", 0.8475, 0.8996, 0.5641], ["O", 0.4101, 0.6778, 0.5203], ["Mg", 0.4659, 0.4325, 0.8612], ["Mg", 0.3365, 0.2438, 0.3392], ["O", 0.7078, 0.3147, 0.3147], ["Mg", 0.6846, 0.4101, 0.7217], ["Mg", 0.0248, 0.4557, 0.0352], ["Mg", 0.1906, 0.6301, 0.237], ["O", 0.1726, 0.5327, 0.0896], ["O", 0.8805, 0.1521, 0.4777], ["Mg", 0.2591, 0.7323, 0.4589], ["O", 0.1536, 0.8328, 0.9126], ["Hf", 0.7715, 0.4616, 0.2361], ["O", 0.5976, 0.4461, 0.1288], ["O", 0.7871, 0.5679, 0.7056], ["N", 0.9895, 0.4313, 0.6122], ["O", 0.0925, 0.1928, 0.57], ["O", 0.396, 0.7639, 0.9837], ["O", 0.9099, 0.8146, 0.7749], ["Mg", 0.5068, 0.2935, 0.0903], ["O", 0.5074, 0.3879, 0.6949], ["O", 0.3676, 0.8413, 0.7401], ["O", 0.5485, 0.1561, 0.1687], ["Mg", 0.145, 0.3448, 0.5528], ["Mg", 0.8171, 0.1703, 0.8676], ["Mg", 0.9311, 0.2427, 0.62], ["O", 0.7867, 0.8769, 0.2693], ["Hf", 0.9391, 0.477, 0.7797], ["O", 0.2858, 0.9831, 0.5726], ["O", 0.6698, 0.8053, 0.7309], ["N", 0.208, 0.0902, 0.9667], ["O", 0.7348, 0.0078, 0.8996], ["Mg", 0.2953, 0.9706, 0.3976], ["Mg", 0.5158, 0.08, 0.4707], ["Hf", 0.0676, 0.9996, 0.9436], ["O", 0.3724, 0.3461, 0.205], ["Mg", 0.5964, 0.3694, 0.4445], ["O", 0.3624, 0.624, 0.1882], ["Hf", 0.0862, 0.5922, 0.5789], ["Mg", 0.6409, 0.5846, 0.0386], ["Mg", 0.307, 0.6215, 0.0285], ["O", 0.6598, 0.7348, 0.9641], ["O", 0.0776, 0.3881, 0.8662], ["O", 0.2341, 0.1061, 0.318], ["Mg", 0.0648, 0.1205, 0.4053], ["Mg", 0.6247, 0.8976, 0.3499], ["Mg", 0.8181, 0.7359, 0.6446], ["O", 0.4633, 0.9721, 0.3529], ["Mg", 0.4554, 0.487, 0.2284], ["N", 0.9191, 0.4511, 0.3315], ["O", 0.6118, 0.8011, 0.5006], ["Mg", 0.9296, 0.2159, 0.1257], ["Mg", 0.8671, 0.283, 0.3801], ["O", 0.3874, 0.3163, 0.9636], ["Hf", 0.0173, 0.7297, 0.8782], ["Mg", 0.0791, 0.3525, 0.2789], ["O", 0.9619, 0.1463, 0.9551], ["O", 0.9928, 0.2117, 0.2823], ["Mg", 0.9108, 0.6897, 0.1092], ["Mg", 0.202, 0.0685, 0.1538], ["O", 0.8004, 0.1058, 0.1522], ["O", 0.4677, 0.4915, 0.4027], ["Mg", 0.6771, 0.9257, 0.6083], ["Mg", 0.2921, 0.4791, 0.4284], ["Mg", 0.9845, 0.6083, 0.3517], ["O", 0.0305, 0.7114, 0.2255], ["O", 0.5945, 0.9263, 0.1097], ["O", 0.2052, 0.3432, 0.3947], ["Mg", 0.4098, 0.0056, 0.7069], ["O", 0.8521, 0.3805, 0.0904], ["O", 0.0222, 0.95, 0.3886]]}, "run_times": ["r²SCAN and HSE06 on the channel's crystal in our DFT code (4 atoms): 11 s on 16 vCPUs (Intel Xeon).", "melt, quench and vibrations of the glass with PET-MAD, 6 runs (127 atoms): 2,554 to 3,021 s each on 4 vCPUs (AMD EPYC).", "r²SCAN relaxation of the glass in our DFT code, 6 runs (127 atoms): 106 to 870 s each on 16 vCPUs (AMD EPYC).", "levels of the glass in our DFT code, once with HSE06 and twice with dielectric-dependent PBE0, 6 runs (127 atoms): 362 to 662 s each on 16 vCPUs (AMD EPYC).", "melt and quench of the insulator on the channel with PET-MAD, 10 runs (314 atoms): 1,157 to 3,369 s each on 16 vCPUs (AMD EPYC, Intel Xeon).", "r²SCAN relaxation of the stack in our DFT code, 10 runs (404 atoms): 398 to 918 s each on 16 vCPUs (AMD EPYC, Intel Xeon)."]}